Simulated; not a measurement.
{"material": "amorphous Ga₀.₈Si₀.₂O₁.₆ on 4H-SiC", "family": "amorphous insulators on GaN and silicon carbide", "design": {"channel": "4H-SiC", "host": "Ga", "guest": "Si", "share": 0.2, "nitrogen": 0}, "what": "one periodic stack of amorphous Ga₀.₈Si₀.₂O₁.₆ and 4H-SiC(0001), with two interfaces", "formula": "Ga36C120H24O84Si129", "method": "Quenched from the melt with the learned potential PET-MAD, and partly relaxed in r²SCAN with the channel's inner planes held. The barriers use this stack's line-up, HSE06 edges for the channel, and dielectric-dependent PBE0 edges for the vibrating glass. The channel is two mirrored halves, whose backs are capped with hydrogen and face each other across a gap.", "check_against_measurements": {"summary": "Barriers for holes were compared with 18 photoemission values from three groups, mostly of simple oxides on GaN. A change of insulator within one group's values was 0.63 eV off, against 1.03 eV for predicting no change, but among the metal oxides alone it was hardly better than predicting no change. Barriers for electrons failed the same check (1.6 eV off, no better than no change), and oxynitrides, the interface's own dipole and the other properties are unchecked.", "properties": {"barrier for holes": {"bar": "missed, with an error in a change of 0.63 eV, where 0.5 was allowed and predicting no change gives 1.03", "least_change_taken_as_resolved": "0.65 eV"}}, "failed": {"barrier for electrons": "an error in a change of 1.63 eV, against a bar of 0.50 and 1.60 for predicting no change"}}, "known_limit": "Against 12 measured cases on GaN and SiC, ten of this method's conduction edges were within about 0.8 eV, as often high as low. MgO's was about 3 eV too low, and that of an oxide of Al and Ti 1.5 eV too high. So a change in the barrier for electrons between insulators was no better than predicting none.", "caveats": ["By our own rule, a cell is partly crystallised if its cations' strongest Bragg peak is over half a perfect crystal's. Glassy ones have 0.15 to 0.4 of it, and some lie between.", "The hybrid's gaps of these glasses can miss those of real films by about 2 eV either way. Silica's is 9.9 eV against a measured 8.9 (Afanas'ev and Stesmans, 2000), and MgO's barriers on GaN are 2.3 eV for holes and 0.1 for electrons, against a measured 1.2 and 2.8 (Supardan and colleagues, 2019)."], "quench_ps": 13.8, "partly_crystallised": false, "strongest_bragg_peak_of_the_cations": 0.211, "barriers_ev": {"electrons": -0.224, "holes": 2.732}, "r2scan_gap_at_one_k_point_ev": 2.232, "largest_force_left_ev_angstrom": 0.12, "structure_from_learned_potential": {"lattice_angstrom": [[9.228, 5.328, 0.0], [-9.228, 5.328, 0.0], [0.0, 0.0, 47.283]], "sites_fractional": [["Si", 0.9958, 0.4999, 0.5798], ["Si", 0.1652, 0.8347, 0.5794], ["Si", 0.9983, 0.0023, 0.5784], ["Si", 0.1646, 0.3351, 0.5801], ["Si", 0.3311, 0.6669, 0.5798], ["Si", 0.3307, 0.1708, 0.5796], ["Si", 0.4991, 0.5001, 0.5785], ["Si", 0.6649, 0.832, 0.5795], ["Si", 0.4979, 0.0006, 0.58], ["Si", 0.6632, 0.3336, 0.5794], ["Si", 0.8329, 0.6706, 0.5804], ["Si", 0.8275, 0.1622, 0.5806], ["C", 0.165, 0.667, 0.5665], ["C", 0.3312, 0.0024, 0.5666], ["C", 0.164, 0.1689, 0.5661], ["C", 0.3312, 0.501, 0.5666], ["C", 0.4982, 0.8325, 0.5666], ["C", 0.4969, 0.3337, 0.5654], ["C", 0.6657, 0.6667, 0.5662], ["C", 0.8304, 0.9982, 0.5658], ["C", 0.6646, 0.1665, 0.5665], ["C", 0.8318, 0.5029, 0.5667], ["C", 0.9995, 0.835, 0.5664], ["C", 0.9965, 0.3324, 0.5672], ["Si", 0.1665, 0.6667, 0.5265], ["Si", 0.3331, 0.0007, 0.5267], ["Si", 0.1663, 0.1672, 0.5263], ["Si", 0.3328, 0.5002, 0.5265], ["Si", 0.4997, 0.8331, 0.5266], ["Si", 0.4994, 0.3331, 0.5261], ["Si", 0.6667, 0.6666, 0.5263], ["Si", 0.8325, 0.9997, 0.5263], ["Si", 0.6663, 0.1665, 0.5267], ["Si", 0.8331, 0.5007, 0.5267], ["Si", 0.9998, 0.8334, 0.5264], ["Si", 0.9991, 0.3329, 0.5269], ["C", 0.1667, 0.5, 0.5131], ["C", 0.3333, 0.8333, 0.5131], ["C", 0.1667, 1.0, 0.5131], ["C", 0.3333, 0.3333, 0.5131], ["C", 0.5, 0.6667, 0.5131], ["C", 0.5, 0.1667, 0.5131], ["C", 0.6667, 0.5, 0.5131], ["C", 0.8333, 0.8333, 0.5131], ["C", 0.6667, 1.0, 0.5131], ["C", 0.8333, 0.3333, 0.5131], ["C", 0.0, 0.6667, 0.5131], ["C", 0.0, 0.1667, 0.5131], ["Si", 0.1667, 0.5, 0.4731], ["Si", 0.3333, 0.8333, 0.4731], ["Si", 0.1667, 1.0, 0.4731], ["Si", 0.3333, 0.3333, 0.4731], ["Si", 0.5, 0.6667, 0.4731], ["Si", 0.5, 0.1667, 0.4731], ["Si", 0.6667, 0.5, 0.4731], ["Si", 0.8333, 0.8333, 0.4731], ["Si", 0.6667, 1.0, 0.4731], ["Si", 0.8333, 0.3333, 0.4731], ["Si", 0.0, 0.6667, 0.4731], ["Si", 0.0, 0.1667, 0.4731], ["C", 0.1667, 0.6667, 0.4597], ["C", 0.3333, 0.0, 0.4597], ["C", 0.1667, 0.1667, 0.4597], ["C", 0.3333, 0.5, 0.4597], ["C", 0.5, 0.8333, 0.4597], ["C", 0.5, 0.3333, 0.4597], ["C", 0.6667, 0.6667, 0.4597], ["C", 0.8333, 0.0, 0.4597], ["C", 0.6667, 0.1667, 0.4597], ["C", 0.8333, 0.5, 0.4597], ["C", 0.0, 0.8333, 0.4597], ["C", 0.0, 0.3333, 0.4597], ["Si", 0.1667, 0.6667, 0.4198], ["Si", 0.3333, 0.0, 0.4198], ["Si", 0.1667, 0.1667, 0.4198], ["Si", 0.3333, 0.5, 0.4198], ["Si", 0.5, 0.8333, 0.4198], ["Si", 0.5, 0.3333, 0.4198], ["Si", 0.6667, 0.6667, 0.4198], ["Si", 0.8333, 0.0, 0.4198], ["Si", 0.6667, 0.1667, 0.4198], ["Si", 0.8333, 0.5, 0.4198], ["Si", 0.0, 0.8333, 0.4198], ["Si", 0.0, 0.3333, 0.4198], ["C", 1.0, 0.5, 0.4066], ["C", 0.1667, 0.8333, 0.4066], ["C", 0.0, 0.0, 0.4066], ["C", 0.1667, 0.3333, 0.4066], ["C", 0.3333, 0.6667, 0.4066], ["C", 0.3333, 0.1667, 0.4066], ["C", 0.5, 0.5, 0.4066], ["C", 0.6667, 0.8333, 0.4066], ["C", 0.5, 1.0, 0.4066], ["C", 0.6667, 0.3333, 0.4066], ["C", 0.8333, 0.6667, 0.4066], ["C", 0.8333, 0.1667, 0.4066], ["Si", 1.0, 0.5, 0.3666], ["Si", 0.1667, 0.8333, 0.3666], ["Si", 0.0, 0.0, 0.3666], ["Si", 0.1667, 0.3333, 0.3666], ["Si", 0.3333, 0.6667, 0.3666], ["Si", 0.3333, 0.1667, 0.3666], ["Si", 0.5, 0.5, 0.3666], ["Si", 0.6667, 0.8333, 0.3666], ["Si", 0.5, 1.0, 0.3666], ["Si", 0.6667, 0.3333, 0.3666], ["Si", 0.8333, 0.6667, 0.3666], ["Si", 0.8333, 0.1667, 0.3666], ["C", 0.1667, 0.6667, 0.3532], ["C", 0.3333, 0.0, 0.3532], ["C", 0.1667, 0.1667, 0.3532], ["C", 0.3333, 0.5, 0.3532], ["C", 0.5, 0.8333, 0.3532], ["C", 0.5, 0.3333, 0.3532], ["C", 0.6667, 0.6667, 0.3532], ["C", 0.8333, 0.0, 0.3532], ["C", 0.6667, 0.1667, 0.3532], ["C", 0.8333, 0.5, 0.3532], ["C", 0.0, 0.8333, 0.3532], ["C", 0.0, 0.3333, 0.3532], ["H", 0.1667, 0.6667, 0.3306], ["H", 0.3333, 0.0, 0.3306], ["H", 0.1667, 0.1667, 0.3306], ["H", 0.3333, 0.5, 0.3306], ["H", 0.5, 0.8333, 0.3306], ["H", 0.5, 0.3333, 0.3306], ["H", 0.6667, 0.6667, 0.3306], ["H", 0.8333, 0.0, 0.3306], ["H", 0.6667, 0.1667, 0.3306], ["H", 0.8333, 0.5, 0.3306], ["H", 0.0, 0.8333, 0.3306], ["H", 0.0, 0.3333, 0.3306], ["Si", 0.0059, 0.5093, 0.0001], ["Si", 0.176, 0.8402, 0.9996], ["Si", 0.0016, 0.0091, 0.9982], ["Si", 0.1717, 0.3391, 0.0001], ["Si", 0.3361, 0.673, 0.9986], ["Si", 0.3322, 0.1724, 0.0008], ["Si", 0.5044, 0.5062, 0.001], ["Si", 0.6693, 0.8408, 0.9989], ["Si", 0.5034, 0.0168, 0.9976], ["Si", 0.672, 0.34, 0.0003], ["Si", 0.8362, 0.6712, 0.0002], ["Si", 0.8347, 0.1726, 0.001], ["C", 0.1709, 0.6715, 0.0139], ["C", 0.3372, 0.0086, 0.0134], ["C", 0.1664, 0.1716, 0.014], ["C", 0.3375, 0.5061, 0.0129], ["C", 0.5022, 0.8438, 0.0109], ["C", 0.5038, 0.3391, 0.0133], ["C", 0.6701, 0.6729, 0.0131], ["C", 0.8346, 0.0042, 0.0133], ["C", 0.669, 0.1737, 0.0137], ["C", 0.8373, 0.5059, 0.0132], ["C", 0.0036, 0.8398, 0.0113], ["C", 0.0051, 0.3409, 0.0129], ["Si", 0.1676, 0.6673, 0.0532], ["Si", 0.3343, 0.0012, 0.053], ["Si", 0.166, 0.167, 0.0533], ["Si", 0.3337, 0.5009, 0.0531], ["Si", 0.5002, 0.836, 0.0521], ["Si", 0.5006, 0.3341, 0.0533], ["Si", 0.6673, 0.6679, 0.0532], ["Si", 0.8335, 0.0004, 0.053], ["Si", 0.6663, 0.1672, 0.0533], ["Si", 0.8341, 0.5009, 0.0533], ["Si", 0.0007, 0.8349, 0.0524], ["Si", 0.0013, 0.3348, 0.0531], ["C", 0.1667, 0.5, 0.0664], ["C", 0.3333, 0.8333, 0.0664], ["C", 0.1667, 1.0, 0.0664], ["C", 0.3333, 0.3333, 0.0664], ["C", 0.5, 0.6667, 0.0664], ["C", 0.5, 0.1667, 0.0664], ["C", 0.6667, 0.5, 0.0664], ["C", 0.8333, 0.8333, 0.0664], ["C", 0.6667, 1.0, 0.0664], ["C", 0.8333, 0.3333, 0.0664], ["C", 0.0, 0.6667, 0.0664], ["C", 0.0, 0.1667, 0.0664], ["Si", 0.1667, 0.5, 0.1065], ["Si", 0.3333, 0.8333, 0.1065], ["Si", 0.1667, 1.0, 0.1065], ["Si", 0.3333, 0.3333, 0.1065], ["Si", 0.5, 0.6667, 0.1065], ["Si", 0.5, 0.1667, 0.1065], ["Si", 0.6667, 0.5, 0.1065], ["Si", 0.8333, 0.8333, 0.1065], ["Si", 0.6667, 1.0, 0.1065], ["Si", 0.8333, 0.3333, 0.1065], ["Si", 0.0, 0.6667, 0.1065], ["Si", 0.0, 0.1667, 0.1065], ["C", 0.1667, 0.6667, 0.1198], ["C", 0.3333, 0.0, 0.1198], ["C", 0.1667, 0.1667, 0.1198], ["C", 0.3333, 0.5, 0.1198], ["C", 0.5, 0.8333, 0.1198], ["C", 0.5, 0.3333, 0.1198], ["C", 0.6667, 0.6667, 0.1198], ["C", 0.8333, 0.0, 0.1198], ["C", 0.6667, 0.1667, 0.1198], ["C", 0.8333, 0.5, 0.1198], ["C", 0.0, 0.8333, 0.1198], ["C", 0.0, 0.3333, 0.1198], ["Si", 0.1667, 0.6667, 0.1598], ["Si", 0.3333, 0.0, 0.1598], ["Si", 0.1667, 0.1667, 0.1598], ["Si", 0.3333, 0.5, 0.1598], ["Si", 0.5, 0.8333, 0.1598], ["Si", 0.5, 0.3333, 0.1598], ["Si", 0.6667, 0.6667, 0.1598], ["Si", 0.8333, 0.0, 0.1598], ["Si", 0.6667, 0.1667, 0.1598], ["Si", 0.8333, 0.5, 0.1598], ["Si", 0.0, 0.8333, 0.1598], ["Si", 0.0, 0.3333, 0.1598], ["C", 1.0, 0.5, 0.173], ["C", 0.1667, 0.8333, 0.173], ["C", 0.0, 0.0, 0.173], ["C", 0.1667, 0.3333, 0.173], ["C", 0.3333, 0.6667, 0.173], ["C", 0.3333, 0.1667, 0.173], ["C", 0.5, 0.5, 0.173], ["C", 0.6667, 0.8333, 0.173], ["C", 0.5, 1.0, 0.173], ["C", 0.6667, 0.3333, 0.173], ["C", 0.8333, 0.6667, 0.173], ["C", 0.8333, 0.1667, 0.173], ["Si", 1.0, 0.5, 0.213], ["Si", 0.1667, 0.8333, 0.213], ["Si", 0.0, 0.0, 0.213], ["Si", 0.1667, 0.3333, 0.213], ["Si", 0.3333, 0.6667, 0.213], ["Si", 0.3333, 0.1667, 0.213], ["Si", 0.5, 0.5, 0.213], ["Si", 0.6667, 0.8333, 0.213], ["Si", 0.5, 1.0, 0.213], ["Si", 0.6667, 0.3333, 0.213], ["Si", 0.8333, 0.6667, 0.213], ["Si", 0.8333, 0.1667, 0.213], ["C", 0.1667, 0.6667, 0.2263], ["C", 0.3333, 0.0, 0.2263], ["C", 0.1667, 0.1667, 0.2263], ["C", 0.3333, 0.5, 0.2263], ["C", 0.5, 0.8333, 0.2263], ["C", 0.5, 0.3333, 0.2263], ["C", 0.6667, 0.6667, 0.2263], ["C", 0.8333, 0.0, 0.2263], ["C", 0.6667, 0.1667, 0.2263], ["C", 0.8333, 0.5, 0.2263], ["C", 0.0, 0.8333, 0.2263], ["C", 0.0, 0.3333, 0.2263], ["H", 0.1667, 0.6667, 0.249], ["H", 0.3333, 0.0, 0.249], ["H", 0.1667, 0.1667, 0.249], ["H", 0.3333, 0.5, 0.249], ["H", 0.5, 0.8333, 0.249], ["H", 0.5, 0.3333, 0.249], ["H", 0.6667, 0.6667, 0.249], ["H", 0.8333, 0.0, 0.249], ["H", 0.6667, 0.1667, 0.249], ["H", 0.8333, 0.5, 0.249], ["H", 0.0, 0.8333, 0.249], ["H", 0.0, 0.3333, 0.249], ["O", 0.9912, 0.5, 0.6141], ["O", 0.8201, 0.0394, 0.7232], ["O", 0.3263, 0.1925, 0.6141], ["Ga", 0.8339, 0.8923, 0.6994], ["O", 0.3882, 0.3141, 0.8157], ["O", 0.1456, 0.0018, 0.6567], ["O", 0.6667, 0.3378, 0.716], ["O", 0.447, 0.8943, 0.7344], ["Ga", 0.7081, 0.1547, 0.8485], ["O", 0.9779, 0.3391, 0.7057], ["O", 0.9046, 0.9493, 0.8051], ["O", 0.6796, 0.5415, 0.75], ["Ga", 0.3018, 0.5144, 0.8906], ["O", 0.6941, 0.1916, 0.9201], ["Ga", 0.1416, 0.5188, 0.6999], ["Si", 0.7437, 0.6359, 0.7779], ["O", 0.9995, 0.0094, 0.6137], ["O", 0.4784, 0.6872, 0.8793], ["O", 0.3009, 0.1233, 0.7069], ["O", 0.0113, 0.5299, 0.965], ["O", 0.8001, 0.0654, 0.8317], ["O", 0.7236, 0.5434, 0.8061], ["O", 0.1633, 0.8289, 0.6144], ["O", 0.1735, 0.6749, 0.7195], ["O", 0.2742, 0.4181, 0.857], ["Ga", 0.0698, 0.6346, 0.8893], ["O", 0.6382, 0.4915, 0.6586], ["Ga", 0.9897, 0.1831, 0.949], ["O", 0.5145, 0.0614, 0.9633], ["O", 0.2766, 0.3244, 0.6619], ["O", 0.8178, 0.654, 0.9644], ["Ga", 0.3479, 0.1622, 0.7852], ["O", 0.6825, 0.3443, 0.9651], ["O", 0.6693, 0.828, 0.9645], ["O", 0.5021, 0.5023, 0.6135], ["O", 0.1331, 0.5159, 0.6598], ["O", 0.2981, 0.4979, 0.7068], ["Ga", 0.973, 0.2196, 0.7348], ["Ga", 0.4461, 0.662, 0.7895], ["O", 0.9874, 0.6588, 0.6592], ["Ga", 0.7125, 0.8544, 0.817], ["O", 0.0408, 0.5454, 0.8035], ["O", 0.5071, 0.5085, 0.9651], ["Ga", 0.0062, 0.82, 0.6414], ["O", 0.0106, 0.0153, 0.8556], ["Si", 0.2652, 0.3589, 0.8261], ["O", 0.8183, 0.1388, 0.6144], ["Ga", 0.4413, 0.302, 0.89], ["O", 0.3411, 0.1437, 0.8692], ["Ga", 0.0984, 0.6794, 0.8294], ["Si", 0.0804, 0.855, 0.7801], ["O", 0.9765, 0.676, 0.8597], ["Ga", 0.6672, 0.3537, 0.6777], ["O", 0.8421, 0.3721, 0.6616], ["Ga", 0.6329, 0.6491, 0.8776], ["O", 0.5682, 0.4577, 0.8657], ["O", 0.7474, 0.757, 0.8473], ["Si", 0.9844, 0.5172, 0.6477], ["Ga", 0.9507, 0.828, 0.846], ["O", 0.3597, 0.0326, 0.807], ["O", 0.9554, 0.1263, 0.6611], ["Ga", 0.354, 0.34, 0.9475], ["O", 0.6514, 0.3351, 0.6128], ["Ga", 0.2906, 0.307, 0.7012], ["Si", 0.8521, 0.2906, 0.9053], ["Ga", 0.4212, 0.0892, 0.8425], ["O", 0.8902, 0.4618, 0.9091], ["Ga", 0.2952, 0.4982, 0.6413], ["O", 0.8175, 0.833, 0.6597], ["O", 0.488, 0.4362, 0.7113], ["Ga", 0.828, 0.9914, 0.6339], ["Ga", 0.8589, 0.2145, 0.677], ["O", 0.1774, 0.3329, 0.9645], ["Ga", 0.5942, 0.4077, 0.8295], ["O", 0.1366, 0.2095, 0.7261], ["O", 0.5136, 0.7933, 0.8192], ["O", 0.3302, 0.1835, 0.9669], ["O", 0.4977, 0.2651, 0.9246], ["O", 0.003, 0.3114, 0.7674], ["Ga", 0.1939, 0.6893, 0.9454], ["O", 0.8377, 0.6946, 0.6151], ["O", 0.0769, 0.8328, 0.8148], ["Ga", 0.3346, 0.838, 0.6328], ["O", 0.7094, 0.6556, 0.9118], ["Ga", 0.1458, 0.1643, 0.6398], ["O", 0.3282, 0.6625, 0.9642], ["O", 0.1736, 0.3401, 0.6152], ["O", 0.8461, 0.2764, 0.8715], ["O", 0.6741, 0.827, 0.6147], ["O", 0.4841, 0.9847, 0.6138], ["Ga", 0.1297, 0.4794, 0.7817], ["Ga", 0.4906, 0.6074, 0.6967], ["Si", 0.2862, 0.7692, 0.7438], ["O", 0.0646, 0.725, 0.9219], ["O", 0.2019, 0.8407, 0.9664], ["O", 0.4897, 0.2119, 0.6625], ["O", 0.3324, 0.8769, 0.6691], ["Ga", 0.4352, 0.7988, 0.8548], ["O", 0.1546, 0.0285, 0.7691], ["Ga", 0.3256, 0.0416, 0.6741], ["O", 0.4613, 0.2773, 0.7576], ["Si", 0.9648, 0.0788, 0.8289], ["O", 0.9756, 0.2547, 0.9156], ["O", 0.3082, 0.652, 0.7645], ["Si", 0.5891, 0.2067, 0.943], ["Ga", 0.6135, 0.961, 0.713], ["O", 0.3523, 0.3933, 0.9105], ["O", 0.6134, 0.2477, 0.8335], ["O", 0.0001, 0.0287, 0.964], ["O", 0.668, 0.0824, 0.6828], ["Ga", 0.1329, 0.0344, 0.7282], ["O", 0.2378, 0.718, 0.8561], ["O", 0.8376, 0.1799, 0.9672], ["Ga", 0.8991, 0.5753, 0.9401], ["O", 0.4781, 0.6287, 0.6583], ["O", 0.2932, 0.4845, 0.8021], ["Ga", 0.503, 0.3347, 0.633], ["O", 0.1925, 0.8161, 0.7644], ["Si", 0.5735, 0.3883, 0.7346], ["Ga", 0.6657, 0.678, 0.9469], ["O", 0.9797, 0.8784, 0.7142], ["O", 0.1015, 0.2307, 0.8188], ["O", 0.1998, 0.5886, 0.9078], ["O", 0.9119, 0.7519, 0.771], ["O", 0.5221, 0.9974, 0.8578], ["O", 0.6419, 0.716, 0.7839], ["O", 0.63, 0.7877, 0.7081], ["Ga", 0.6602, 0.6591, 0.6395], ["O", 0.3232, 0.6649, 0.6154]]}, "structure_after_r2scan": {"lattice_angstrom": [[9.228, 5.328, 0.0], [-9.228, 5.328, 0.0], [0.0, 0.0, 47.283]], "sites_fractional": [["Si", 0.9956, 0.4963, 0.5797], ["Si", 0.1635, 0.8304, 0.5792], ["Si", 0.9971, 0.9988, 0.5781], ["Si", 0.1642, 0.3318, 0.5798], ["Si", 0.3302, 0.6637, 0.5791], ["Si", 0.3279, 0.1649, 0.5787], ["Si", 0.4972, 0.4962, 0.5785], ["Si", 0.6644, 0.8298, 0.5796], ["Si", 0.4964, 0.9977, 0.5801], ["Si", 0.661, 0.3323, 0.5808], ["Si", 0.8316, 0.6664, 0.5803], ["Si", 0.8269, 0.1595, 0.5811], ["C", 0.1638, 0.6636, 0.5664], ["C", 0.3297, 0.9983, 0.5664], ["C", 0.1625, 0.1656, 0.5658], ["C", 0.3308, 0.4981, 0.5665], ["C", 0.498, 0.8306, 0.5666], ["C", 0.4956, 0.3304, 0.5657], ["C", 0.6641, 0.6635, 0.5665], ["C", 0.8294, 0.996, 0.5659], ["C", 0.6638, 0.1658, 0.5675], ["C", 0.8306, 0.499, 0.5672], ["C", 0.9979, 0.8316, 0.5665], ["C", 0.9959, 0.3294, 0.5674], ["Si", 0.1662, 0.6661, 0.5264], ["Si", 0.3328, 0.9999, 0.5265], ["Si", 0.1658, 0.1666, 0.5261], ["Si", 0.3327, 0.4997, 0.5263], ["Si", 0.4999, 0.8329, 0.5266], ["Si", 0.4994, 0.3326, 0.5262], ["Si", 0.6664, 0.6661, 0.5264], ["Si", 0.8323, 0.9993, 0.5263], ["Si", 0.6662, 0.1667, 0.5271], ["Si", 0.8327, 0.4997, 0.5269], ["Si", 0.9996, 0.8327, 0.5264], ["Si", 0.9989, 0.3322, 0.5269], ["C", 0.1667, 0.5, 0.5131], ["C", 0.3333, 0.8333, 0.5131], ["C", 0.1667, 1.0, 0.5131], ["C", 0.3333, 0.3333, 0.5131], ["C", 0.5, 0.6667, 0.5131], ["C", 0.5, 0.1667, 0.5131], ["C", 0.6667, 0.5, 0.5131], ["C", 0.8333, 0.8333, 0.5131], ["C", 0.6667, 1.0, 0.5131], ["C", 0.8333, 0.3333, 0.5131], ["C", 0.0, 0.6667, 0.5131], ["C", 0.0, 0.1667, 0.5131], ["Si", 0.1667, 0.5, 0.4731], ["Si", 0.3333, 0.8333, 0.4731], ["Si", 0.1667, 1.0, 0.4731], ["Si", 0.3333, 0.3333, 0.4731], ["Si", 0.5, 0.6667, 0.4731], ["Si", 0.5, 0.1667, 0.4731], ["Si", 0.6667, 0.5, 0.4731], ["Si", 0.8333, 0.8333, 0.4731], ["Si", 0.6667, 1.0, 0.4731], ["Si", 0.8333, 0.3333, 0.4731], ["Si", 0.0, 0.6667, 0.4731], ["Si", 0.0, 0.1667, 0.4731], ["C", 0.1667, 0.6667, 0.4597], ["C", 0.3333, 0.0, 0.4597], ["C", 0.1667, 0.1667, 0.4597], ["C", 0.3333, 0.5, 0.4597], ["C", 0.5, 0.8333, 0.4597], ["C", 0.5, 0.3333, 0.4597], ["C", 0.6667, 0.6667, 0.4597], ["C", 0.8333, 0.0, 0.4597], ["C", 0.6667, 0.1667, 0.4597], ["C", 0.8333, 0.5, 0.4597], ["C", 0.0, 0.8333, 0.4597], ["C", 0.0, 0.3333, 0.4597], ["Si", 0.1667, 0.6667, 0.4198], ["Si", 0.3333, 0.0, 0.4198], ["Si", 0.1667, 0.1667, 0.4198], ["Si", 0.3333, 0.5, 0.4198], ["Si", 0.5, 0.8333, 0.4198], ["Si", 0.5, 0.3333, 0.4198], ["Si", 0.6667, 0.6667, 0.4198], ["Si", 0.8333, 0.0, 0.4198], ["Si", 0.6667, 0.1667, 0.4198], ["Si", 0.8333, 0.5, 0.4198], ["Si", 0.0, 0.8333, 0.4198], ["Si", 0.0, 0.3333, 0.4198], ["C", 1.0, 0.5, 0.4066], ["C", 0.1667, 0.8333, 0.4066], ["C", 0.0, 0.0, 0.4066], ["C", 0.1667, 0.3333, 0.4066], ["C", 0.3333, 0.6667, 0.4066], ["C", 0.3333, 0.1667, 0.4066], ["C", 0.5, 0.5, 0.4066], ["C", 0.6667, 0.8333, 0.4066], ["C", 0.5, 1.0, 0.4066], ["C", 0.6667, 0.3333, 0.4066], ["C", 0.8333, 0.6667, 0.4066], ["C", 0.8333, 0.1667, 0.4066], ["Si", 1.0, 0.5, 0.3666], ["Si", 0.1667, 0.8333, 0.3666], ["Si", 0.0, 0.0, 0.3666], ["Si", 0.1667, 0.3333, 0.3666], ["Si", 0.3333, 0.6667, 0.3666], ["Si", 0.3333, 0.1667, 0.3666], ["Si", 0.5, 0.5, 0.3666], ["Si", 0.6667, 0.8333, 0.3666], ["Si", 0.5, 1.0, 0.3666], ["Si", 0.6667, 0.3333, 0.3666], ["Si", 0.8333, 0.6667, 0.3666], ["Si", 0.8333, 0.1667, 0.3666], ["C", 0.1667, 0.6667, 0.3532], ["C", 0.3333, 0.0, 0.3532], ["C", 0.1667, 0.1667, 0.3532], ["C", 0.3333, 0.5, 0.3532], ["C", 0.5, 0.8333, 0.3532], ["C", 0.5, 0.3333, 0.3532], ["C", 0.6667, 0.6667, 0.3532], ["C", 0.8333, 0.0, 0.3532], ["C", 0.6667, 0.1667, 0.3532], ["C", 0.8333, 0.5, 0.3532], ["C", 0.0, 0.8333, 0.3532], ["C", 0.0, 0.3333, 0.3532], ["H", 0.1667, 0.6667, 0.3306], ["H", 0.3333, 0.0, 0.3306], ["H", 0.1667, 0.1667, 0.3306], ["H", 0.3333, 0.5, 0.3306], ["H", 0.5, 0.8333, 0.3306], ["H", 0.5, 0.3333, 0.3306], ["H", 0.6667, 0.6667, 0.3306], ["H", 0.8333, 0.0, 0.3306], ["H", 0.6667, 0.1667, 0.3306], ["H", 0.8333, 0.5, 0.3306], ["H", 0.0, 0.8333, 0.3306], ["H", 0.0, 0.3333, 0.3306], ["Si", 0.0047, 0.5032, 0.0017], ["Si", 0.1716, 0.839, 0.0008], ["Si", 0.001, 0.0023, 0.9992], ["Si", 0.171, 0.3338, 0.9998], ["Si", 0.3346, 0.6696, 0.9986], ["Si", 0.3328, 0.168, 0.0004], ["Si", 0.5028, 0.5008, 0.0002], ["Si", 0.6697, 0.8341, 0.9984], ["Si", 0.5033, 0.0093, 0.9988], ["Si", 0.6723, 0.3339, 0.0001], ["Si", 0.8358, 0.6655, 0.0006], ["Si", 0.8358, 0.1681, 0.0012], ["C", 0.1705, 0.6697, 0.014], ["C", 0.3371, 0.0046, 0.0136], ["C", 0.1672, 0.1675, 0.0138], ["C", 0.3367, 0.5026, 0.0122], ["C", 0.5027, 0.838, 0.0109], ["C", 0.5044, 0.3352, 0.0127], ["C", 0.6688, 0.6671, 0.0128], ["C", 0.8334, 0.9992, 0.0133], ["C", 0.6696, 0.1691, 0.0137], ["C", 0.8357, 0.5002, 0.0136], ["C", 0.0007, 0.8346, 0.0125], ["C", 0.0053, 0.3362, 0.0133], ["Si", 0.1678, 0.6672, 0.0534], ["Si", 0.3342, 0.0009, 0.0532], ["Si", 0.1662, 0.1665, 0.0533], ["Si", 0.3335, 0.5003, 0.0529], ["Si", 0.5005, 0.8347, 0.0522], ["Si", 0.5009, 0.3335, 0.053], ["Si", 0.667, 0.6668, 0.0531], ["Si", 0.8329, 0.9993, 0.053], ["Si", 0.6666, 0.1667, 0.0534], ["Si", 0.8333, 0.4997, 0.0535], ["Si", 0.9998, 0.8338, 0.0529], ["Si", 0.0015, 0.3337, 0.0533], ["C", 0.1667, 0.5, 0.0664], ["C", 0.3333, 0.8333, 0.0664], ["C", 0.1667, 1.0, 0.0664], ["C", 0.3333, 0.3333, 0.0664], ["C", 0.5, 0.6667, 0.0664], ["C", 0.5, 0.1667, 0.0664], ["C", 0.6667, 0.5, 0.0664], ["C", 0.8333, 0.8333, 0.0664], ["C", 0.6667, 1.0, 0.0664], ["C", 0.8333, 0.3333, 0.0664], ["C", 0.0, 0.6667, 0.0664], ["C", 0.0, 0.1667, 0.0664], ["Si", 0.1667, 0.5, 0.1065], ["Si", 0.3333, 0.8333, 0.1065], ["Si", 0.1667, 1.0, 0.1065], ["Si", 0.3333, 0.3333, 0.1065], ["Si", 0.5, 0.6667, 0.1065], ["Si", 0.5, 0.1667, 0.1065], ["Si", 0.6667, 0.5, 0.1065], ["Si", 0.8333, 0.8333, 0.1065], ["Si", 0.6667, 1.0, 0.1065], ["Si", 0.8333, 0.3333, 0.1065], ["Si", 0.0, 0.6667, 0.1065], ["Si", 0.0, 0.1667, 0.1065], ["C", 0.1667, 0.6667, 0.1198], ["C", 0.3333, 0.0, 0.1198], ["C", 0.1667, 0.1667, 0.1198], ["C", 0.3333, 0.5, 0.1198], ["C", 0.5, 0.8333, 0.1198], ["C", 0.5, 0.3333, 0.1198], ["C", 0.6667, 0.6667, 0.1198], ["C", 0.8333, 0.0, 0.1198], ["C", 0.6667, 0.1667, 0.1198], ["C", 0.8333, 0.5, 0.1198], ["C", 0.0, 0.8333, 0.1198], ["C", 0.0, 0.3333, 0.1198], ["Si", 0.1667, 0.6667, 0.1598], ["Si", 0.3333, 0.0, 0.1598], ["Si", 0.1667, 0.1667, 0.1598], ["Si", 0.3333, 0.5, 0.1598], ["Si", 0.5, 0.8333, 0.1598], ["Si", 0.5, 0.3333, 0.1598], ["Si", 0.6667, 0.6667, 0.1598], ["Si", 0.8333, 0.0, 0.1598], ["Si", 0.6667, 0.1667, 0.1598], ["Si", 0.8333, 0.5, 0.1598], ["Si", 0.0, 0.8333, 0.1598], ["Si", 0.0, 0.3333, 0.1598], ["C", 1.0, 0.5, 0.173], ["C", 0.1667, 0.8333, 0.173], ["C", 0.0, 0.0, 0.173], ["C", 0.1667, 0.3333, 0.173], ["C", 0.3333, 0.6667, 0.173], ["C", 0.3333, 0.1667, 0.173], ["C", 0.5, 0.5, 0.173], ["C", 0.6667, 0.8333, 0.173], ["C", 0.5, 1.0, 0.173], ["C", 0.6667, 0.3333, 0.173], ["C", 0.8333, 0.6667, 0.173], ["C", 0.8333, 0.1667, 0.173], ["Si", 1.0, 0.5, 0.213], ["Si", 0.1667, 0.8333, 0.213], ["Si", 0.0, 0.0, 0.213], ["Si", 0.1667, 0.3333, 0.213], ["Si", 0.3333, 0.6667, 0.213], ["Si", 0.3333, 0.1667, 0.213], ["Si", 0.5, 0.5, 0.213], ["Si", 0.6667, 0.8333, 0.213], ["Si", 0.5, 1.0, 0.213], ["Si", 0.6667, 0.3333, 0.213], ["Si", 0.8333, 0.6667, 0.213], ["Si", 0.8333, 0.1667, 0.213], ["C", 0.1667, 0.6667, 0.2263], ["C", 0.3333, 0.0, 0.2263], ["C", 0.1667, 0.1667, 0.2263], ["C", 0.3333, 0.5, 0.2263], ["C", 0.5, 0.8333, 0.2263], ["C", 0.5, 0.3333, 0.2263], ["C", 0.6667, 0.6667, 0.2263], ["C", 0.8333, 0.0, 0.2263], ["C", 0.6667, 0.1667, 0.2263], ["C", 0.8333, 0.5, 0.2263], ["C", 0.0, 0.8333, 0.2263], ["C", 0.0, 0.3333, 0.2263], ["H", 0.1667, 0.6667, 0.249], ["H", 0.3333, 0.0, 0.249], ["H", 0.1667, 0.1667, 0.249], ["H", 0.3333, 0.5, 0.249], ["H", 0.5, 0.8333, 0.249], ["H", 0.5, 0.3333, 0.249], ["H", 0.6667, 0.6667, 0.249], ["H", 0.8333, 0.0, 0.249], ["H", 0.6667, 0.1667, 0.249], ["H", 0.8333, 0.5, 0.249], ["H", 0.0, 0.8333, 0.249], ["H", 0.0, 0.3333, 0.249], ["O", 0.994, 0.493, 0.6141], ["O", 0.823, 0.0083, 0.724], ["O", 0.3188, 0.1775, 0.6134], ["Ga", 0.8398, 0.8616, 0.6999], ["O", 0.4175, 0.261, 0.812], ["O", 0.1461, 0.9894, 0.6563], ["O", 0.6726, 0.2964, 0.7112], ["O", 0.4622, 0.8595, 0.7341], ["Ga", 0.7459, 0.1268, 0.8459], ["O", 0.9859, 0.3123, 0.7054], ["O", 0.9194, 0.9013, 0.8026], ["O", 0.6962, 0.4735, 0.7514], ["Ga", 0.3001, 0.455, 0.8827], ["O", 0.6881, 0.149, 0.9206], ["Ga", 0.1562, 0.4867, 0.6986], ["Si", 0.762, 0.5768, 0.7778], ["O", 0.998, 0.003, 0.6134], ["O", 0.4862, 0.6287, 0.8754], ["O", 0.3021, 0.0967, 0.7062], ["O", 0.009, 0.5196, 0.9668], ["O", 0.8454, 0.0475, 0.8301], ["O", 0.7452, 0.4962, 0.8076], ["O", 0.1609, 0.8204, 0.6143], ["O", 0.1914, 0.64, 0.7193], ["O", 0.2995, 0.3515, 0.8521], ["Ga", 0.0399, 0.5613, 0.8914], ["O", 0.629, 0.4962, 0.6643], ["Ga", 0.9897, 0.1642, 0.9498], ["O", 0.5137, 0.0466, 0.9644], ["O", 0.2983, 0.3081, 0.6602], ["O", 0.8183, 0.6414, 0.9649], ["Ga", 0.3762, 0.1025, 0.7842], ["O", 0.6907, 0.3326, 0.964], ["O", 0.671, 0.8157, 0.9639], ["O", 0.4972, 0.4955, 0.6141], ["O", 0.1373, 0.5, 0.6593], ["O", 0.3142, 0.4667, 0.7042], ["Ga", 0.9762, 0.191, 0.7347], ["Ga", 0.4701, 0.6152, 0.7874], ["O", 0.9882, 0.6455, 0.6592], ["Ga", 0.7348, 0.7953, 0.8152], ["O", 0.111, 0.506, 0.8137], ["O", 0.5032, 0.4995, 0.964], ["Ga", 0.0045, 0.8073, 0.6414], ["O", 0.0381, 0.9744, 0.8525], ["Si", 0.2922, 0.3021, 0.8204], ["O", 0.8182, 0.1347, 0.6149], ["Ga", 0.4437, 0.2515, 0.8885], ["O", 0.3703, 0.0932, 0.8676], ["Ga", 0.152, 0.6665, 0.8313], ["Si", 0.0948, 0.8052, 0.7793], ["O", 0.0097, 0.6417, 0.8596], ["Ga", 0.6717, 0.3474, 0.6746], ["O", 0.8471, 0.3596, 0.6614], ["Ga", 0.645, 0.5963, 0.8768], ["O", 0.5873, 0.4071, 0.8653], ["O", 0.7703, 0.7142, 0.8481], ["Si", 0.9911, 0.5066, 0.6477], ["Ga", 0.9736, 0.7843, 0.8461], ["O", 0.3796, 0.9726, 0.8063], ["O", 0.9712, 0.1266, 0.6594], ["Ga", 0.3504, 0.3281, 0.9463], ["O", 0.6452, 0.3429, 0.6145], ["Ga", 0.2953, 0.2773, 0.7013], ["Si", 0.8438, 0.2483, 0.9055], ["Ga", 0.4366, 0.0094, 0.8432], ["O", 0.8757, 0.4165, 0.9123], ["Ga", 0.3056, 0.4952, 0.6391], ["O", 0.8265, 0.8255, 0.6595], ["O", 0.4901, 0.3942, 0.7154], ["Ga", 0.8294, 0.988, 0.6344], ["Ga", 0.8628, 0.1991, 0.6763], ["O", 0.1763, 0.3236, 0.964], ["Ga", 0.6128, 0.3486, 0.8292], ["O", 0.1409, 0.1796, 0.7276], ["O", 0.5422, 0.7465, 0.8175], ["O", 0.3327, 0.1776, 0.9664], ["O", 0.505, 0.2394, 0.9239], ["O", 0.0087, 0.2961, 0.7662], ["Ga", 0.179, 0.6928, 0.9501], ["O", 0.8334, 0.6844, 0.6154], ["O", 0.088, 0.7842, 0.8139], ["Ga", 0.3341, 0.8282, 0.6317], ["O", 0.7106, 0.6179, 0.9128], ["Ga", 0.1462, 0.1532, 0.6389], ["O", 0.3205, 0.6645, 0.9639], ["O", 0.1781, 0.3355, 0.615], ["O", 0.8502, 0.2592, 0.8718], ["O", 0.6754, 0.824, 0.6149], ["O", 0.4813, 0.9811, 0.6139], ["Ga", 0.1557, 0.4441, 0.7826], ["Ga", 0.5143, 0.5616, 0.6924], ["Si", 0.3051, 0.7285, 0.7436], ["O", 0.0546, 0.676, 0.9217], ["O", 0.1811, 0.8438, 0.967], ["O", 0.4928, 0.2018, 0.6613], ["O", 0.3342, 0.8633, 0.6684], ["Ga", 0.4786, 0.7694, 0.854], ["O", 0.1728, 0.9773, 0.768], ["Ga", 0.3269, 0.0271, 0.6722], ["O", 0.4797, 0.206, 0.7549], ["Si", 0.9907, 0.0357, 0.8255], ["O", 0.9676, 0.2117, 0.9147], ["O", 0.3315, 0.612, 0.7637], ["Si", 0.5933, 0.1839, 0.9429], ["Ga", 0.6208, 0.9198, 0.7107], ["O", 0.3478, 0.3481, 0.9076], ["O", 0.6303, 0.1896, 0.8296], ["O", 0.9994, 0.0125, 0.9648], ["O", 0.6854, 0.0337, 0.6788], ["Ga", 0.1392, 0.0045, 0.7288], ["O", 0.3174, 0.7847, 0.85], ["O", 0.8439, 0.1758, 0.9673], ["Ga", 0.8762, 0.5319, 0.9425], ["O", 0.4795, 0.6254, 0.6578], ["O", 0.3233, 0.4309, 0.7973], ["Ga", 0.4806, 0.3205, 0.6337], ["O", 0.2072, 0.7605, 0.766], ["Si", 0.5815, 0.333, 0.7335], ["Ga", 0.6699, 0.6652, 0.9466], ["O", 0.984, 0.8485, 0.7154], ["O", 0.1313, 0.1748, 0.812], ["O", 0.187, 0.5277, 0.8897], ["O", 0.9282, 0.6954, 0.77], ["O", 0.581, 0.9647, 0.8594], ["O", 0.6629, 0.6602, 0.7825], ["O", 0.6391, 0.746, 0.7076], ["Ga", 0.6605, 0.6581, 0.6382], ["O", 0.3239, 0.6588, 0.6148]]}, "definitions": "The barrier for holes is the channel's valence edge less the insulator's, and that for electrons is the insulator's conduction edge less the channel's. By our own rule, the glass's valence edge passes over one filled level for every 20 anions, which in oxides usually puts it 0.2 to 0.7 eV under the highest, and with nitrogen can put it further. Its conduction edge passes over up to as many empty levels that are spread over fewer than ten atoms.", "run_times": ["r²SCAN and HSE06 on the channel's crystal (8 atoms): 8 s on 16 vCPUs (Intel Xeon).", "melt, quench and vibrations of the glass with PET-MAD, 6 runs (117 atoms): 2,373 to 4,207 s each on 4 vCPUs (AMD EPYC).", "r²SCAN relaxation of the glass in the DFT code, 6 runs (117 atoms): 227 to 546 s each on 16 vCPUs (AMD EPYC, Intel Xeon).", "levels of the glass in the DFT code, once with HSE06 and twice with dielectric-dependent PBE0, 6 runs (117 atoms): 322 to 567 s each on 16 vCPUs (AMD EPYC).", "melt and quench of the insulator on the channel with PET-MAD, 10 runs (297 atoms): 1,371 to 3,341 s each on 16 vCPUs (AMD EPYC).", "r²SCAN relaxation of the stack in the DFT code, 10 runs (393 atoms): 191 to 1,178 s each on 16 vCPUs (AMD EPYC, Intel Xeon)."]}